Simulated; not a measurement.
{"formula": "C11H8N2S", "space_group": "P2_1", "property": "orbital make-up of the electronic states", "method": {"name": "r²SCAN+rVV10, with Löwdin's projections of the states", "program": "our DFT code", "known_error": "In our tests on 61 crystals, our DFT code and VASP agreed within 0.05 eV on a centre and 1 point on a share nine times in ten, but another choice of orbitals often changes a share by 10 to 60% of itself, and typically moves a centre by 0.1 eV, or by 0.3 for an early metal's d and 0.7 for a metal's p."}, "notes": ["Our DFT code projects the states on free atoms' orbitals, made orthogonal by Löwdin's method, and our own script averages over energy, so counts and shares are approximate.", "A shell's centre is the mean energy of the middle 80% of its filled states, over all its element's atoms, and its marks are the means around their 10% and 90% points. Its count includes its share of the bonds, so a formally empty shell has one too.", "Energies are from the valence-band top, and states are counted down to −12 eV. A shell may have gaps between its marks, so its centre is a mean and needn't be a level. Weight in a distant band can pull a mark far out, and the centre too.", "The shares of the highest filled and the lowest empty state are means over any states that are degenerate with them. Those within 0.3 eV can differ, since a flatter band nearby can outweigh that state.", "The rest of the states lies in shells that aren't named, such as most elements' outer s, or in no orbital, as between the atoms.", "The remaining notes are on the crystal's structure and ground state.", "In a crystal of molecules, the gap in r²SCAN+rVV10 was typically 35 to 45% narrower than by G₀W₀ in our tests."], "caution": "Some of these results are doubtful; see the notes after them.", "structure": {"cell": {"a": 6.413, "b": 7.045, "c": 10.271, "beta": 105.92}, "sites": [["C", "2a", 0.0027, 0, 0.0021], ["C", "2a", 0.0059, 0.9775, 0.698], ["C", "2a", 0.0449, 0.9829, 0.1411], ["C", "2a", 0.1647, 0.9386, 0.9452], ["C", "2a", 0.2084, 0.4303, 0.3247], ["C", "2a", 0.2213, 0.6106, 0.5159], ["C", "2a", 0.2429, 0.9092, 0.2214], ["C", "2a", 0.338, 0.5083, 0.447], ["C", "2a", 0.366, 0.8678, 0.0239], ["C", "2a", 0.4052, 0.8531, 0.1648], ["C", "2a", 0.4827, 0.827, 0.928], ["H", "2a", 0.0774, 0.5273, 0.8102], ["H", "2a", 0.1481, 0.5583, 0.0596], ["H", "2a", 0.27, 0.343, 0.2571], ["H", "2a", 0.2659, 0.8949, 0.3293], ["H", "2a", 0.2786, 0.682, 0.6125], ["H", "2a", 0.3559, 0.2694, 0.0544], ["H", "2a", 0.4424, 0.298, 0.7724], ["H", "2a", 0.5116, 0.4882, 0.4823], ["N", "2a", 0.1729, 0.9345, 0.8131], ["N", "2a", 0.3676, 0.8664, 0.8034], ["S", "2a", 0.0491, 0.1177, 0.5697]], "relaxed_in": "r²SCAN+rVV10", "starting_structure": "a measured one from the Crystallography Open Database"}, "values": {"filled_shells": {"C 2p": {"electrons_per_atom": 2.8, "centre_eV": -4.99, "lower_mark_eV": -9.7, "upper_mark_eV": -1.0}, "H 1s": {"electrons_per_atom": 0.7, "centre_eV": -6.33, "lower_mark_eV": -10.1, "upper_mark_eV": -3.6}, "N 2p": {"electrons_per_atom": 3.2, "centre_eV": -5.23, "lower_mark_eV": -10.7, "upper_mark_eV": -1.3}, "S 3p": {"electrons_per_atom": 3.8, "centre_eV": -3.59, "lower_mark_eV": -7.6, "upper_mark_eV": -1.1}}, "shares_within_0.3_eV_of_the_valence_band_top_percent": {"C 2p": 80, "N 2p": 17, "S 3p": 2, "the rest": 1}, "shares_within_0.3_eV_of_the_conduction_band_bottom_percent": {"C 2p": 69, "N 2p": 22, "S 3p": 3, "H 1s": 1, "the rest": 5}, "shares_of_the_highest_filled_state_percent": {"C 2p": 79, "N 2p": 18, "S 3p": 1, "the rest": 1}, "shares_of_the_lowest_empty_state_percent": {"C 2p": 72, "N 2p": 21, "S 3p": 2, "the rest": 4}}, "ground_state": {"method": "r²SCAN+rVV10", "program": "our DFT code", "energy_above_hull_meV_per_atom": 269, "magnetic_order": "none"}, "notes_on_the_results": {"notes": ["What a shell has below the lowest energy that is counted, as in the 2s bands of N, O and F, is left out, so its count can be short. That limit may run through a band here, so the marks and centres of H 1s and N 2p may depend on it.", "The remaining notes are on the crystal's structure and ground state.", "Its volume ends 5% smaller than in the measured structure from which it began. The calculation leaves out thermal and zero-point expansion."]}, "run_times": {"this_property": ["Our DFT code, r²SCAN+rVV10 single point with density of states (44 atoms, 48 k-points, 432-point k-mesh for the density of states): 2.1 min on 16 vCPUs (AMD EPYC)."]}}